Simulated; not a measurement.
{"material": "Cu₃Au(111) on RuO₂(110) (rutile structure)", "family": "metal films on metallic oxides", "design": {"metal": "Cu3Au(111)", "substrate": "RuO2(110)"}, "interface": "Cu₃Au(111) on RuO₂(110) (rutile structure)", "metal_structure": "L1₂", "model": "A clean film on a clean face, at 0 K. It is strained to a common cell with at least six of its atoms to a layer, and never to a smaller one or a multiple of that, even where the two lattices match, so it usually meets the face at many different sites. The work of adhesion is the work to part them, or twice the metal's surface energy if that is less. The contact angle follows from it by the Young–Dupré equation.", "method": "r²SCAN+rVV10 with PAW at 450 eV, in the DFT code. The learned potential PET-MAD searched for the face's reconstruction and the film's placing, and DFT relaxed the lowest that it found, with the ceramic's lower half held and the film's outer layers rigid. There is no dipole correction. Each material's crystal and surface energy, and an insulator's band edges, were calculated once beforehand, and aren't among this design's timed runs.", "check_against_measurements": {"summary": "No measurement of wetting was found for these crystals, so the values are unchecked. On insulating oxides and halides, the same method's changes were 0.73 J/m² off, against 0.84 for predicting none.", "properties": {}}, "warnings": ["The film is perfectly ordered, and none of its elements is let gather at a face. Its contact angle is only formal."], "caution": "Some of these results are doubtful; see the notes after them.", "work_of_adhesion_J_per_m2": 1.71, "work_to_part_J_per_m2": 1.71, "work_to_part_before_sides_relax_J_per_m2": 2.36, "work_to_part_by_PET_MAD_J_per_m2": 1.19, "given_back_as_sides_relax_J_per_m2": {"film": 0.16, "ceramic": 0.49}, "contact_angle_degrees": 87, "metal_surface_energy_J_per_m2": 1.63, "ceramic_surface_energy_mean_of_both_faces_J_per_m2": 1.71, "first_layer_above_highest_ceramic_atom_angstrom": 1.4, "first_layer_to_nearest_ceramic_atom": {"Au–O": {"least_angstrom": 2.27, "mean_angstrom": 2.54, "film_atoms": 5, "film_atoms_near_the_least": 3, "near_means_within_angstrom": 0.35}, "Au–Ru": {"least_angstrom": 2.9, "mean_angstrom": 3.12, "film_atoms": 5, "film_atoms_near_the_least": 3, "near_means_within_angstrom": 0.35}, "Cu–O": {"least_angstrom": 1.95, "mean_angstrom": 2.26, "film_atoms": 15, "film_atoms_near_the_least": 11, "near_means_within_angstrom": 0.35}, "Cu–Ru": {"least_angstrom": 2.78, "mean_angstrom": 3.02, "film_atoms": 15, "film_atoms_near_the_least": 12, "near_means_within_angstrom": 0.35}}, "in_the_top_angstrom_of_a_cell_of_the_bare_face": "1 O", "area_angstrom2": 117.6, "film_principal_strains": [0.0131, -0.0289], "angle_as_laid_between_film_shortest_in_plane_bond_and_face_shortest_repeat_degrees": 14.3, "k_mesh": [3, 2, 1], "crystals": ["RuO₂ is indexed in P42/mnm, with a = 4.467 Å, c = 3.104 Å, as DFT relaxed it. It started from the Crystallography Open Database's entry 9007541, which PET-MAD relaxed first.", "Cu₃Au is indexed in Pm-3m, with a = 3.716 Å, as DFT relaxed it. It started from the Crystallography Open Database's entry 9013496, which PET-MAD relaxed first."], "structure_relaxed_by_PET_MAD": {"cell_angstrom": [[-6.317, 6.208, 0.0], [-6.317, -12.415, 0.0], [0.0, 0.0, 27.806]], "elements": ["O", "O", "O", "O", "O", "O", "Ru", "Ru", "Ru", "Ru", "Ru", "Ru", "Ru", "Ru", "Ru", "Ru", "Ru", "Ru", "O", "O", "O", "O", "O", "O", "O", "O", "O", "O", "O", "O", "O", "O", "O", "O", "O", "O", "O", "O", "O", "O", "O", "O", "Ru", "Ru", "Ru", "Ru", "Ru", "Ru", "Ru", "Ru", "Ru", "Ru", "Ru", "Ru", "O", "O", "O", "O", "O", "O", "O", "O", "O", "O", "O", "O", "O", "O", "O", "O", "O", "O", "O", "O", "O", "O", "O", "O", "Ru", "Ru", "Ru", "Ru", "Ru", "Ru", "Ru", "Ru", "Ru", "Ru", "Ru", "Ru", "O", "O", "O", "O", "O", "O", "O", "O", "O", "O", "O", "O", "O", "O", "O", "O", "O", "O", "Cu", "Cu", "Cu", "Cu", "Cu", "Cu", "Cu", "Cu", "Cu", "Cu", "Cu", "Cu", "Cu", "Cu", "Cu", "Au", "Au", "Au", "Au", "Au", "Cu", "Cu", "Cu", "Cu", "Cu", "Cu", "Cu", "Cu", "Cu", "Cu", "Cu", "Cu", "Cu", "Cu", "Cu", "Au", "Au", "Au", "Au", "Au", "Cu", "Cu", "Cu", "Cu", "Cu", "Cu", "Cu", "Cu", "Cu", "Cu", "Cu", "Cu", "Cu", "Cu", "Cu", "Au", "Au", "Au", "Au", "Au", "Cu", "Cu", "Cu", "Cu", "Cu", "Cu", "Cu", "Cu", "Cu", "Cu", "Cu", "Cu", "Cu", "Cu", "Cu", "Au", "Au", "Au", "Au", "Au"], "positions_angstrom": [[-3.16, 3.102, 5.5], [-9.477, -6.209, 5.5], [-9.477, -3.105, 5.5], [-3.16, -0.001, 5.5], [-3.16, -6.209, 5.5], [-3.16, -3.105, 5.5], [-6.318, -9.313, 6.749], [-6.318, -6.209, 6.749], [-6.318, -3.105, 6.749], [-0.001, -0.002, 6.749], [-6.318, -0.002, 6.749], [-6.318, 3.102, 6.749], [-9.477, -7.761, 6.582], [-9.477, -4.657, 6.582], [-9.477, -1.553, 6.582], [-3.16, 1.551, 6.582], [-3.16, -4.657, 6.582], [-3.16, -1.553, 6.582], [-5.114, 4.654, 6.62], [-11.432, -4.657, 6.62], [-5.114, -7.761, 6.62], [-5.114, 1.55, 6.62], [-5.114, -4.657, 6.62], [-5.114, -1.553, 6.62], [-7.522, -7.761, 6.62], [-7.522, -4.658, 6.62], [-7.522, -1.554, 6.62], [-7.522, -10.865, 6.62], [-7.522, 1.55, 6.62], [-1.205, -1.554, 6.62], [-3.159, 3.103, 7.896], [-9.477, -6.208, 7.896], [-9.477, -3.104, 7.896], [-3.159, -0.001, 7.896], [-3.159, -6.208, 7.896], [-3.159, -3.104, 7.896], [-6.317, -9.312, 8.608], [-6.317, -6.208, 8.608], [-6.317, -3.104, 8.608], [-0.0, -0.0, 8.608], [-6.317, -0.0, 8.608], [-6.317, 3.104, 8.608], [-3.159, 3.104, 9.824], [-9.476, -6.208, 9.824], [-9.476, -3.104, 9.824], [-3.159, -0.0, 9.824], [-3.159, -6.208, 9.824], [-3.159, -3.104, 9.824], [-6.317, -7.76, 9.824], [-6.317, -4.656, 9.824], [-6.317, -1.552, 9.824], [-6.317, -10.863, 9.824], [-6.317, 1.552, 9.824], [-6.317, 4.656, 9.824], [-8.246, -7.76, 9.824], [-8.246, -4.656, 9.824], [-8.246, -1.552, 9.824], [-1.929, 1.552, 9.824], [-8.246, 1.552, 9.824], [-1.929, -1.552, 9.824], [-10.705, -7.76, 9.824], [-10.705, -4.656, 9.824], [-4.388, -7.76, 9.824], [-4.388, 1.552, 9.824], [-4.388, -4.656, 9.824], [-4.388, -1.552, 9.824], [-6.317, -9.302, 11.078], [-6.3, -6.206, 11.08], [-6.322, -3.104, 11.078], [0.002, -0.005, 11.062], [-6.314, -0.009, 11.07], [-6.314, 3.11, 11.063], [-3.139, 3.087, 11.77], [-9.474, -6.232, 11.738], [-9.479, -3.082, 11.772], [-3.164, 0.01, 11.769], [-3.148, -6.236, 11.767], [-3.147, -3.077, 11.738], [-6.312, -9.316, 13.04], [-6.327, -6.205, 13.027], [-6.301, -3.12, 13.036], [0.012, -0.004, 13.0], [-6.301, -0.008, 13.023], [-6.313, 3.1, 12.999], [-9.478, -7.772, 12.96], [-9.491, -4.668, 12.924], [-9.467, -1.556, 13.012], [-3.152, 1.549, 12.984], [-3.128, -4.647, 12.917], [-3.142, -1.545, 12.958], [-5.093, 4.641, 13.04], [-11.421, -4.662, 12.976], [-5.094, -7.747, 13.1], [-5.085, 1.553, 13.015], [-5.068, -4.663, 13.044], [-5.082, -1.568, 13.034], [-7.54, -7.755, 13.038], [-7.558, -4.657, 13.027], [-7.526, -1.571, 13.089], [-7.537, -10.876, 13.026], [-7.513, 1.55, 12.973], [-1.21, -1.539, 13.045], [-3.007, 3.131, 14.32], [-9.587, -6.195, 14.183], [-9.632, -3.226, 14.285], [-3.333, -0.037, 14.378], [-9.283, 0.122, 14.254], [-2.993, -3.118, 14.178], [-13.17, 4.037, 15.707], [-14.49, -9.539, 15.79], [-10.635, -6.007, 15.827], [-11.903, -0.967, 15.807], [-15.701, -4.63, 15.878], [-8.58, -3.952, 15.869], [-10.04, 0.906, 15.895], [-12.532, -7.733, 15.715], [-13.726, -2.791, 15.642], [-17.67, -6.482, 15.578], [-12.518, 1.568, 15.633], [-7.506, 0.304, 15.596], [-16.416, -2.204, 15.928], [-11.286, -3.378, 15.591], [-15.064, -7.019, 15.947], [-9.36, -1.539, 16.102], [-10.757, 3.411, 15.936], [-13.087, -5.269, 15.73], [-14.307, -0.28, 15.862], [-12.029, -10.213, 15.747], [-8.9, -0.04, 18.058], [-16.511, -7.52, 18.017], [-12.688, -3.775, 17.879], [-13.982, 1.17, 17.997], [-11.455, -8.789, 17.981], [-10.86, -1.953, 18.063], [-12.104, 3.042, 18.02], [-14.559, -5.641, 18.008], [-9.557, -6.92, 17.982], [-13.357, -10.622, 17.951], [-8.267, -2.568, 18.088], [-9.548, 2.407, 18.011], [-12.061, -6.295, 17.941], [-13.346, -1.315, 17.994], [-17.132, -5.041, 17.948], [-11.464, 0.559, 17.991], [-6.382, -0.668, 17.885], [-15.201, -3.184, 17.996], [-10.193, -4.43, 17.936], [-13.972, -8.14, 17.978], [-9.724, -2.986, 20.16], [-10.987, 1.98, 20.16], [-13.514, -6.711, 20.16], [-14.777, -1.745, 20.16], [-12.25, -11.677, 20.16], [-7.828, -1.124, 20.16], [-15.409, -8.573, 20.16], [-11.619, -4.848, 20.16], [-12.882, 0.118, 20.16], [-16.672, -3.607, 20.16], [-10.355, -0.503, 20.16], [-11.619, 4.463, 20.16], [-14.146, -4.228, 20.16], [-9.092, -5.469, 20.16], [-12.882, -9.194, 20.16], [-13.514, 2.601, 20.16], [-8.46, 1.359, 20.16], [-10.987, -7.332, 20.16], [-12.25, -2.365, 20.16], [-16.041, -6.09, 20.16], [-13.093, 4.049, 22.306], [-14.356, -9.608, 22.306], [-10.566, -5.883, 22.306], [-11.829, -0.917, 22.306], [-15.62, -4.642, 22.306], [-8.671, -4.021, 22.306], [-9.934, 0.945, 22.306], [-12.461, -7.745, 22.306], [-13.724, -2.779, 22.306], [-17.515, -6.504, 22.306], [-12.461, 1.566, 22.306], [-7.407, 0.324, 22.306], [-16.251, -2.159, 22.306], [-11.198, -3.4, 22.306], [-14.988, -7.125, 22.306], [-9.302, -1.538, 22.306], [-10.566, 3.428, 22.306], [-13.093, -5.262, 22.306], [-14.356, -0.296, 22.306], [-11.829, -10.228, 22.306]]}, "structure_relaxed_by_DFT": {"cell_angstrom": [[-6.317, 6.208, 0.0], [-6.317, -12.415, 0.0], [0.0, 0.0, 27.806]], "elements": ["O", "O", "O", "O", "O", "O", "Ru", "Ru", "Ru", "Ru", "Ru", "Ru", "Ru", "Ru", "Ru", "Ru", "Ru", "Ru", "O", "O", "O", "O", "O", "O", "O", "O", "O", "O", "O", "O", "O", "O", "O", "O", "O", "O", "O", "O", "O", "O", "O", "O", "Ru", "Ru", "Ru", "Ru", "Ru", "Ru", "Ru", "Ru", "Ru", "Ru", "Ru", "Ru", "O", "O", "O", "O", "O", "O", "O", "O", "O", "O", "O", "O", "O", "O", "O", "O", "O", "O", "O", "O", "O", "O", "O", "O", "Ru", "Ru", "Ru", "Ru", "Ru", "Ru", "Ru", "Ru", "Ru", "Ru", "Ru", "Ru", "O", "O", "O", "O", "O", "O", "O", "O", "O", "O", "O", "O", "O", "O", "O", "O", "O", "O", "Cu", "Cu", "Cu", "Cu", "Cu", "Cu", "Cu", "Cu", "Cu", "Cu", "Cu", "Cu", "Cu", "Cu", "Cu", "Au", "Au", "Au", "Au", "Au", "Cu", "Cu", "Cu", "Cu", "Cu", "Cu", "Cu", "Cu", "Cu", "Cu", "Cu", "Cu", "Cu", "Cu", "Cu", "Au", "Au", "Au", "Au", "Au", "Cu", "Cu", "Cu", "Cu", "Cu", "Cu", "Cu", "Cu", "Cu", "Cu", "Cu", "Cu", "Cu", "Cu", "Cu", "Au", "Au", "Au", "Au", "Au", "Cu", "Cu", "Cu", "Cu", "Cu", "Cu", "Cu", "Cu", "Cu", "Cu", "Cu", "Cu", "Cu", "Cu", "Cu", "Au", "Au", "Au", "Au", "Au"], "positions_angstrom": [[-3.16, 3.102, 5.5], [-9.477, -6.209, 5.5], [-9.477, -3.105, 5.5], [-3.16, -0.001, 5.5], [-3.16, -6.209, 5.5], [-3.16, -3.105, 5.5], [-6.318, -9.313, 6.749], [-6.318, -6.209, 6.749], [-6.318, -3.105, 6.749], [-0.001, -0.002, 6.749], [-6.318, -0.002, 6.749], [-6.318, 3.102, 6.749], [-9.477, -7.761, 6.582], [-9.477, -4.657, 6.582], [-9.477, -1.553, 6.582], [-3.16, 1.551, 6.582], [-3.16, -4.657, 6.582], [-3.16, -1.553, 6.582], [-5.114, 4.654, 6.62], [-11.432, -4.657, 6.62], [-5.114, -7.761, 6.62], [-5.114, 1.55, 6.62], [-5.114, -4.657, 6.62], [-5.114, -1.553, 6.62], [-7.522, -7.761, 6.62], [-7.522, -4.658, 6.62], [-7.522, -1.554, 6.62], [-7.522, -10.865, 6.62], [-7.522, 1.55, 6.62], [-1.205, -1.554, 6.62], [-3.159, 3.103, 7.896], [-9.477, -6.208, 7.896], [-9.477, -3.104, 7.896], [-3.159, -0.001, 7.896], [-3.159, -6.208, 7.896], [-3.159, -3.104, 7.896], [-6.317, -9.312, 8.608], [-6.317, -6.208, 8.608], [-6.317, -3.104, 8.608], [-0.0, -0.0, 8.608], [-6.317, -0.0, 8.608], [-6.317, 3.104, 8.608], [-3.159, 3.104, 9.824], [-9.476, -6.208, 9.824], [-9.476, -3.104, 9.824], [-3.159, 0.0, 9.824], [-3.159, -6.208, 9.824], [-3.159, -3.104, 9.824], [-6.317, -7.76, 9.824], [-6.317, -4.656, 9.824], [-6.317, -1.552, 9.824], [-6.317, -10.863, 9.824], [-6.317, 1.552, 9.824], [-6.317, 4.656, 9.824], [-8.246, -7.76, 9.824], [-8.246, -4.656, 9.824], [-8.246, -1.552, 9.824], [-1.929, 1.552, 9.824], [-8.246, 1.552, 9.824], [-1.929, -1.552, 9.824], [-10.705, -7.76, 9.824], [-10.705, -4.656, 9.824], [-4.388, -7.76, 9.824], [-4.388, 1.552, 9.824], [-4.388, -4.656, 9.824], [-4.388, -1.552, 9.824], [-6.309, -9.305, 11.056], [-6.307, -6.201, 11.061], [-6.31, -3.106, 11.067], [0.006, -0.005, 11.048], [-6.309, -0.009, 11.051], [-6.311, 3.113, 11.049], [-3.121, 3.093, 11.736], [-9.467, -6.224, 11.712], [-9.469, -3.081, 11.742], [-3.157, 0.013, 11.741], [-3.129, -6.231, 11.739], [-3.133, -3.075, 11.712], [-6.293, -9.309, 13.016], [-6.3, -6.198, 12.996], [-6.276, -3.12, 13.017], [0.033, 0.004, 12.976], [-6.278, 0.002, 13.001], [-6.287, 3.104, 12.977], [-9.449, -7.766, 12.93], [-9.469, -4.666, 12.914], [-9.441, -1.553, 12.968], [-3.127, 1.559, 12.947], [-3.1, -4.638, 12.899], [-3.121, -1.541, 12.938], [-5.06, 4.646, 13.022], [-11.39, -4.656, 12.958], [-5.063, -7.734, 13.072], [-5.047, 1.564, 12.984], [-5.029, -4.663, 13.031], [-5.055, -1.564, 13.017], [-7.519, -7.746, 12.997], [-7.545, -4.653, 13.017], [-7.508, -1.572, 13.067], [-7.526, -10.87, 12.992], [-7.497, 1.559, 12.939], [-1.193, -1.534, 13.031], [-2.941, 3.136, 14.301], [-9.556, -6.198, 14.158], [-9.612, -3.225, 14.26], [-3.3, -0.008, 14.33], [-9.22, 0.136, 14.24], [-2.985, -3.118, 14.151], [-13.196, 4.021, 15.684], [-14.5, -9.562, 15.745], [-10.665, -6.026, 15.76], [-11.934, -1.005, 15.766], [-15.733, -4.676, 15.831], [-8.597, -3.96, 15.811], [-10.084, 0.881, 15.824], [-12.548, -7.757, 15.711], [-13.778, -2.816, 15.523], [-17.654, -6.502, 15.525], [-12.548, 1.545, 15.654], [-7.526, 0.281, 15.476], [-16.456, -2.238, 15.846], [-11.306, -3.4, 15.521], [-15.052, -7.054, 15.86], [-9.39, -1.545, 16.039], [-10.78, 3.385, 15.843], [-13.106, -5.285, 15.682], [-14.344, -0.299, 15.812], [-12.04, -10.245, 15.696], [-8.908, -0.048, 17.975], [-16.516, -7.527, 17.916], [-12.696, -3.774, 17.799], [-13.991, 1.163, 17.928], [-11.459, -8.805, 17.918], [-10.871, -1.974, 17.989], [-12.11, 3.032, 17.935], [-14.573, -5.655, 17.928], [-9.573, -6.935, 17.899], [-13.37, -10.633, 17.894], [-8.274, -2.58, 17.999], [-9.561, 2.399, 17.915], [-12.077, -6.304, 17.883], [-13.365, -1.325, 17.926], [-17.137, -5.052, 17.89], [-11.47, 0.538, 17.92], [-6.393, -0.67, 17.794], [-15.209, -3.196, 17.896], [-10.202, -4.444, 17.85], [-13.986, -8.155, 17.914], [-9.736, -2.976, 20.063], [-11.0, 1.99, 20.063], [-13.526, -6.7, 20.063], [-14.79, -1.734, 20.063], [-12.263, -11.666, 20.063], [-7.841, -1.113, 20.063], [-15.422, -8.562, 20.063], [-11.631, -4.838, 20.063], [-12.895, 0.128, 20.063], [-16.685, -3.596, 20.063], [-10.368, -0.493, 20.063], [-11.631, 4.473, 20.063], [-14.158, -4.217, 20.063], [-9.104, -5.459, 20.063], [-12.895, -9.183, 20.063], [-13.526, 2.611, 20.063], [-8.473, 1.37, 20.063], [-11.0, -7.321, 20.063], [-12.263, -2.355, 20.063], [-16.053, -6.08, 20.063], [-13.105, 4.06, 22.209], [-14.369, -9.597, 22.209], [-10.578, -5.873, 22.209], [-11.842, -0.906, 22.209], [-15.632, -4.631, 22.209], [-8.683, -4.01, 22.209], [-9.947, 0.956, 22.209], [-12.474, -7.735, 22.209], [-13.737, -2.769, 22.209], [-17.527, -6.493, 22.209], [-12.474, 1.576, 22.209], [-7.42, 0.335, 22.209], [-16.264, -2.148, 22.209], [-11.21, -3.39, 22.209], [-15.0, -7.114, 22.209], [-9.315, -1.527, 22.209], [-10.578, 3.439, 22.209], [-13.105, -5.252, 22.209], [-14.369, -0.286, 22.209], [-11.842, -10.218, 22.209]]}, "notes_on_the_results": {"known_limit": "There is no Hubbard U, and no spin unless the metal is a magnet, so the oxide's metal ions at the cut face may be poorly described. "}, "run_times": ["search of a film's placings with PET-MAD (188 atoms): 206 s on 16 vCPUs (AMD EPYC).", "r²SCAN+rVV10 relaxation of a slab, 5 runs (80 to 188 atoms): 88 to 904 s each on 16 vCPUs (AMD EPYC, Intel Xeon)."]}